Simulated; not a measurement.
{"formula": "Y2ScIn", "space_group": "P2_1/m", "property": "plasma frequency and Fermi velocity", "method": {"name": "r²SCAN", "program": "The DFT code and BoltzTraP2 26.3.1", "known_error": "In our tests on 28 metals, its plasma frequencies missed the measured ones by 13% in the median and were mostly too high, most of all in the magnets Fe and FeSn, at 1.7 and 2.6 times the measured."}, "notes": ["BoltzTraP2 interpolated the bands from 950 irreducible k-points. The sums over the Fermi surface are at 300 K, without spin–orbit coupling. The plasma frequency is Drude's, unscreened. All electrons are taken to have one mean free path λ, which isn't calculated. Correlations that make electrons heavier are left out.", "These are the figures of the magnetic order that is given, and can change much with that order."], "caution": "The crystal's structure or ground state is in some doubt; see the notes after the results.", "values": {"plasma_frequency_eV": 1.37, "rms_fermi_velocity_1e5_m_per_s": 1.79, "resistivity_times_mean_free_path_1e-16_ohm_m2": 50.9, "lowest_plasma_frequency_eV": 1.08, "highest_plasma_frequency_eV": 1.49, "resistivity_times_mean_free_path_along_best_axis_1e-16_ohm_m2": 42.2, "resistivity_times_mean_free_path_along_worst_axis_1e-16_ohm_m2": 71.9}, "structure": {"cell": {"a": 6.607, "b": 5.246, "c": 6.577, "beta": 101}, "sites": [["Y", "2e", 0.0683, 0.25, 0.3342], ["Y", "2e", 0.2952, 0.25, 0.8682], ["Sc", "2e", 0.5852, 0.25, 0.4186], ["In", "2e", 0.7716, 0.25, 0.8687]], "relaxed_in": "r²SCAN", "starting_structure": "a calculated one from the Alexandria database"}, "ground_state": {"method": "r²SCAN", "program": "dft", "energy_above_hull_meV_per_atom": 43, "magnetic_order": "antiferromagnetic"}, "notes_on_the_results": {"notes": ["The plasma frequency is 1.08 eV at 16° from [101] and 1.49 across that direction, with a root mean square of 1.37. On their own k-mesh, these sums have 0.62 states per eV and atom at the Fermi level.", "The resistivity times λ is 42.2 × 10⁻¹⁶ Ω m² along b, 46.8 at 14° from [10−1] and 71.9 at 15° from [101], with a harmonic mean of 50.9.", "The remaining notes are on the crystal's structure and ground state.", "DFT often gives a metal weak moments that the real one lacks, so this one's may not be real."]}, "run_times": {"this_property": ["r²SCAN single point with band energies, 8 runs (16 atoms, 210 k-points, spin-polarised): from 43 s (bands at 52 k-points) to 1.8 min (bands at 320 k-points) on 16 vCPUs (AMD EPYC), summing to 10 min.", "BoltzTraP2, band interpolation and Boltzmann transport, 4 runs (16 atoms, 18 bands): from 3 s (52 irreducible k-points) to 6 s (950 irreducible k-points) on 4 vCPUs (Intel Xeon), summing to 16 s.", "Together these used 2.8 vCPU-hours."]}}